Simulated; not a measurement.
{"formula": "LaMnSi", "space_group": "P4/nmm", "property": "electric field gradients and quadrupole couplings", "method": {"name": "r²SCAN", "program": "dft", "known_error": "In our tests on 74 crystals, none a known magnet or with a U, 83 quadrupole couplings lay typically 10% from the measured ones, but small ones can be far off, and in four salts with nearly degenerate d orbitals Fe's Mössbauer splittings were mostly 1.6 to 3 times too large."}, "notes": ["The gradients are for atoms at rest. Vzz is the tensor's principal value of largest size. A coupling is the size of eQVzz/h, for the isotope's tabulated quadrupole moment Q (Stone, IAEA, INDC(NDS)-0833, 2021).", "The gradients are those of the magnetic state, whose order, uneven filling of the orbitals or slight distortion can give a site a gradient or an asymmetry that the structure's symmetry forbids. Where it makes a site's atoms differ, the largest is given. An NQR line leaves out the hyperfine field of that order, which would split it.", "The remaining notes are on the crystal's structure and ground state.", "r²SCAN can give a metal moments that are too large, or that the real one lacks, and can choose the wrong order.", "r²SCAN's large moments on Mn made several metals' volumes over 5% too large in our tests."], "caution": "Some of these results are doubtful; see the notes after them.", "structure": {"origin_choice": 2, "cell": {"a": 4.203, "c": 7.539}, "sites": [["La", "2c", 0.25, 0.25, 0.3302], ["Mn", "2a", 0.75, 0.25, 0], ["Si", "2c", 0.25, 0.25, 0.8067]], "relaxed_in": "r²SCAN", "starting_structure": "a calculated one from the Materials Project"}, "values": {"sites": {"La": {"Vzz_1e21_V_per_m2": 5.12, "asymmetry": 0.0, "isotope": "139La", "quadrupole_coupling_size_MHz": 25.5, "highest_NQR_line_MHz": 5.46}, "Mn": {"Vzz_1e21_V_per_m2": 0.03}, "Si": {"Vzz_1e21_V_per_m2": 1.21, "asymmetry": 0.0}}}, "ground_state": {"method": "r²SCAN", "program": "dft", "energy_above_hull_meV_per_atom": 0, "magnetic_order": "antiferromagnetic"}, "notes_on_the_results": {"notes": ["By Löwdin's projections, Mn's d orbitals hold 5.56 electrons, and dxy + dx²−y² − (dxz + dyz)/2 − dz² is −0.02, with z along the axis of Vzz. These counts move charge from anions to cations, so they compare only between sites with like neighbours, and to about 0.03 electron. A positive imbalance makes Vzz more positive, but uneven p orbitals, which aren't counted, often outweigh it.", "At La and Si, a coarser mesh of k-points may change the gradient by up to a quarter, or by 0.04 × 10²¹ V/m² where it is small.", "At Mn the asymmetry comes out as 0.00, with Vzz along c, and 55Mn's coupling and highest NQR line as 0.252 and 0.075 MHz. Only Vzz is given as a value, and it shows only that the gradient is near zero, since in a metal so small a one may be mostly the k-mesh's noise."]}, "run_times": {"this_property": ["r²SCAN single point with electric field gradients, 2 runs (6 atoms, spin-polarised): 37 s (1,440 k-points) and 43 s (3,072 k-points) on 16 vCPUs (AMD EPYC).", "r²SCAN single point (6 atoms, 648 k-points, spin-polarised): 35 s on 4 vCPUs (AMD EPYC).", "Together these used 24 vCPU-minutes."]}}